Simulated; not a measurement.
{"formula": "Mg2TiO2(BO3)", "space_group": "Pbam", "property": "relaxed structure and formation energy", "method": {"name": "r²SCAN+U (U = 1.4 eV on Ti)", "program": "dft", "known_error": "On oxides and halides with a U in our tests, it missed measured formation enthalpies by 0.03 eV per atom and volumes by 1% on average. Its competing phases and elements may have used any of our builds. Put on one zero, their energies agreed within 0.13 meV per atom in nine of ten, but about one magnetic run in fifty ended in another state."}, "notes": ["A learned potential took the relaxation's first steps, and DFT finished it. No distortion of lower symmetry was looked for, except any that an order of spins or orbitals brings, so the crystal may be unstable against one.", "The hull is built from a list of measured and predicted phases of these elements, in the same method. Most of those were relaxed by a learned potential and then loosely by DFT, which in a few left the potential's cell as it was.", "The energies of the metals with a U, and of O₂, F₂ and Cl₂, each have a shift that is fitted to measured formation enthalpies.", "A label such as Mg1 counts that element's sites, in the structure's order.", "The formation energy is relative to hcp Mg, Ti's fitted energy, α-rhombohedral B and O₂'s fitted energy.", "Our list of phases has no other structure of this formula, so none was compared.", "The relaxed crystal is itself among the listed phases, one from the Materials Project.", "Its gap is called direct or indirect in the zone of the magnetic cell, which is twice as large as the crystal's primitive cell and folds its bands.", "In our tests on six oxides and oxyhalides of Ti or V with one d electron, the gap in r²SCAN with a U was 0.1 to 0.7 eV too narrow in three, but about 0.8 too wide in the three whose measured gaps are only 0.1 to 0.2 eV.", "r²SCAN+U can choose the wrong magnetic order, or give one to a crystal that really has none.", "A U can give moments to a compound with one d electron that really has none, as it does the metal SrVO₃, and VO₂, whose ions really pair."], "caution": "Some of these results are doubtful; see the notes after them.", "structure": {"cell": {"a": 9.278, "b": 12.378, "c": 3.057}, "sites": [["Mg", "2a", 0, 0, 0], ["Mg", "2d", 0, 0.5, 0.5], ["Mg", "4g", 0.0058, 0.2816, 0], ["Ti", "4h", 0.2407, 0.1153, 0.5], ["B", "4h", 0.223, 0.8605, 0.5], ["O", "4g", 0.1098, 0.1422, 0], ["O", "4g", 0.1142, 0.5784, 0], ["O", "4h", 0.1287, 0.3582, 0.5], ["O", "4h", 0.1463, 0.9568, 0.5], ["O", "4h", 0.1459, 0.7644, 0.5]], "relaxed_in": "r²SCAN+U (U = 1.4 eV on Ti)", "before_relaxation": {"source": "a calculated one from the Materials Project", "space_group": "Pbam", "cell": {"a": 9.388, "b": 12.476, "c": 3.051}, "sites": [["Mg", "2a", 0, 0, 0], ["Mg", "2d", 0, 0.5, 0.5], ["Mg", "4g", 0.0026, 0.2819, 0], ["Ti", "4h", 0.2401, 0.1152, 0.5], ["B", "4h", 0.2263, 0.8603, 0.5], ["O", "4g", 0.1063, 0.1431, 0], ["O", "4g", 0.1158, 0.5765, 0], ["O", "4h", 0.1267, 0.358, 0.5], ["O", "4h", 0.1494, 0.9567, 0.5], ["O", "4h", 0.1498, 0.7638, 0.5]]}}, "values": {"formation_energy_eV_per_atom": -3.054, "energy_above_hull_meV_per_atom": 0, "band_gap_eV": 1.89, "gap_is_direct": false, "least_direct_gap_eV": 1.93, "density_g_per_cm3": 3.54, "volume_Å3_per_atom": 9.75, "magnetic_order": "antiferromagnetic", "kind_of_order_is_decided_in_this_method": true, "net_moment_μB_per_formula_unit": 0.0, "dimensions_of_bonding": 3, "is_polar": false, "nearest_neighbours_Å": {"B–O": 1.38, "Mg–O": 1.98, "Ti–O": 1.98}, "neighbours": {"Mg1, Mg2 and Mg3": "6 O at 1.98 to 2.15 Å [MgO₆ octahedron, angles 82 to 97°]", "Ti": "6 O at 1.98 to 2.15 Å [TiO₆ octahedron, angles 82 to 101°]", "B": "3 O (1 at 1.38 and 2 at 1.39 Å)", "O1": "2 Mg at 1.98 and 2.03 Å and 2 Ti at 1.98 Å", "O2": "3 Mg (1 at 2.06 and 2 at 2.10 Å) and 2 Ti at 2.09 Å", "O3": "1 B at 1.38 Å and 3 Mg (1 at 2.12 and 2 at 2.13 Å)", "O4 and O5": "1 B at 1.39 Å, 2 Mg at 2.11 to 2.15 Å and 1 Ti at 2.12 to 2.15 Å"}, "shortest_distances_of_other_pairs_Å": {"Mg–Ti": 2.8, "Mg–Mg": 3.06, "Ti–Ti": 3.06}, "lowest_mixture_of_other_formulas": [{"formula": "Mg3(BO3)2", "space_group": "Pnnm", "share_of_atoms": 0.611, "formation_energy_eV_per_atom": -2.965, "structure_is_from": "the Materials Project"}, {"formula": "MgTi2O4", "space_group": "P4_1", "share_of_atoms": 0.389, "formation_energy_eV_per_atom": -3.13, "structure_is_from": "the Materials Project"}], "energy_above_that_mixture_meV_per_atom": -25}, "notes_on_the_results": {"notes": ["Through its 6 O, Mg1 shares edges with 2 Mg and 4 Ti, and corners with 2 Mg (Mg–O–Mg 121°) and 4 B. Through its 6 O, Mg2 shares edges with 6 Mg and 2 Ti, and corners with 4 Ti and 2 B. Through its 6 O, Mg3 shares edges with 4 Mg and 2 Ti, and corners with 1 Mg (Mg–O–Mg 121°), 2 Ti and 4 B. Through its 6 O, Ti shares edges with 5 Mg and 2 Ti, and corners with 4 Mg and 2 B. Through its 3 O, B shares corners with 7 Mg and 2 Ti.", "Occupations of the d shells' natural orbitals, out of 1 for each spin, with U = 1.4 eV on Ti: Ti, majority 0.99, 0.25, 0.20, 0.12, 0.10 and minority 0.23, 0.19, 0.11, 0.09, 0.07.", "The electrons with a U may settle in several states, and this is the lowest that a search found in this cell."]}, "run_times": {"relaxation_and_ground_state": ["The learned potential PET-MAD, first guess at the structure, which DFT may not use (36 atoms): 12 s on 4 vCPUs (AMD EPYC).", "r²SCAN+U single point, 6 runs (36 atoms): from 14 s (24 k-points, light settings) to 36 s (28 k-points, spin-polarised) on 4 vCPUs (AMD EPYC), summing to 2.9 min.", "r²SCAN+U single point, 18 runs (spin-polarised): from 12 s (36 atoms, 24 k-points, light settings) to 46 s (72 atoms, 60 k-points) on 16 vCPUs (AMD EPYC), summing to 6.6 min.", "r²SCAN+U search for the lowest filling of the orbitals, 2 runs (spin-polarised, light settings): 76 s (72 atoms, 4 k-points) and 4.1 min (36 atoms, 10 k-points) on 4 vCPUs (AMD EPYC).", "r²SCAN+U relaxation, 3 runs (spin-polarised): from 28 s (36 atoms, 28 k-points, 7 steps) to 35 s (72 atoms, 12 k-points, 5 steps) on 16 vCPUs (AMD EPYC), summing to 95 s.", "r²SCAN+U single point with band energies, 2 runs (72 atoms, 60 k-points, spin-polarised): 62 s (bands at 16 k-points) and 2.3 min (bands at 55 k-points) on 16 vCPUs (AMD EPYC).", "Together these used 3.6 vCPU-hours."]}}